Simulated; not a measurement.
{"formula": "LaCuW2O8", "space_group": "P-1", "property": "refractive index and optical absorption", "method": {"name": "r²SCAN by independent particles, moved to HSE06's gap, without excitons, local fields, phonons or spin–orbit coupling", "program": "dft", "known_error": "In our tests on 54 crystals with direct gaps over 1.2 eV, it missed the refractive index measured below the gap by 3% on average, while Abbe numbers were about a quarter too high, and absorption near the edge was often only half the measured."}, "notes": ["If p, d or f levels of W form a band edge, spin–orbit coupling mixes them, which can brighten a weak or forbidden transition, though not one that parity forbids, and can shrink the spread between polarisations. r²SCAN misplaces the f levels of La, so the transitions from or to them are unreliable.", "The onsets share the error of HSE06's gap. In our tests on 25 oxides of early transition metals to which it gave 2 to 4 eV, HSE06 missed the measured gap, mostly an edge of absorption, by 0.4 eV on average, and was usually too wide.", "Coordinates of k are in the reciprocal axes of the conventional cell.", "The remaining notes are on the crystal's structure and ground state.", "A crystal with this formula and space group has been made, but this one began from another, predicted structure, and needn't have the same arrangement of atoms.", "r²SCAN binds monovalent Cu in oxides too weakly against divalent Cu and the metal, by about 0.1 eV for each Cu atom in our test against measurement. So it makes Cu₂O unstable against CuO and Cu, though the real one is stable.", "r²SCAN puts Cu's and Ag's filled d levels too high, so such a compound's gap is typically 0.8 to 1.5 eV too narrow, and can close."], "structure": {"cell": {"a": 4.969, "b": 6.058, "c": 6.368, "alpha": 109.22, "beta": 92.69, "gamma": 110}, "sites": [["La", "1a", 0, 0, 0], ["Cu", "1f", 0.5, 0, 0.5], ["W", "2i", 0.2441, 0.477, 0.6627], ["O", "2i", 0.022, 0.6854, 0.6568], ["O", "2i", 0.0174, 0.2599, 0.7705], ["O", "2i", 0.4694, 0.299, 0.5217], ["O", "2i", 0.4863, 0.7207, 0.9109]], "relaxed_in": "r²SCAN", "starting_structure": "a calculated one from the Alexandria database"}, "values": {"refractive_index_at_long_wavelengths": 2.16, "electronic_permittivity": 4.67, "refractive_index_at_589_nm": 2.27, "refractive_index_at_589_nm_by_polarisation": {"at 12° from c": 2.09, "at 14° from a": 2.28, "at 30° from b": 2.42}, "birefringence_at_long_wavelengths": 0.242, "birefringence_at_589_nm": 0.324, "abbe_number": 12, "onset_of_direct_absorption_at_1_per_μm_eV": 2.86, "onset_above_band_gap_eV": 0.2, "onset_of_direct_absorption_at_10_per_μm_eV": 3.28, "direct_absorption_at_589_nm_per_μm": 0, "efficiency_of_an_ideal_solar_cell_0.5_μm_thick_by_direct_absorption_percent": 5.5}, "ground_state": {"method": "r²SCAN", "program": "dft", "energy_above_hull_meV_per_atom": 26, "magnetic_order": "none"}, "notes_on_the_results": {"notes": ["Every transition is moved up by 1.10 eV, which makes the least direct gap 2.85 eV, as in HSE06. The band gap in HSE06 is 2.66 eV, and without phonons nothing is absorbed between the two.", "The transition across r²SCAN's least direct gap, at a point near k = (0.25, −0.52, 0.54), is weak: its Kane energy 2|p|²/m is 0.06 eV, as a mean over polarisations. No transition at that point up to 3.0 eV higher has a mean Kane energy of 1 eV.", "Some polarisation reaches 1 per μm at 2.85 eV, and at 3.22 eV all of them do, a spread of 0.38 eV. The first polarisation lies at 58° from b and the last at 33° from c, 81° apart.", "Up to 10 eV, the mean ε₂, smoothed by 0.1 eV, has peaks of 3.3 at 3.7 eV and 6.8 at 6.6 eV.", "Sunlight (AM1.5G) offers 4.4 mA/cm² above the band gap of 2.66 eV, of which a film 500 nm thick on a mirror, with no reflection at its front, absorbs 2.5 by direct transitions. With only the radiative loss of a perfect absorber with that gap, a film's efficiency would be 5.5%.", "The remaining notes are on the crystal's structure and ground state.", "Another structure of this formula, a measured one (COD 2002489) in space group P-1 too but with its atoms arranged differently, lies 13 meV per atom below the crystal."]}, "run_times": {"this_property": ["HSE06 single point with band energies (12 atoms, 64 k-points, bands at 2 k-points): 17 s on 16 vCPUs (AMD EPYC).", "r²SCAN single point with independent-particle optics (12 atoms, 120 k-points, 60-point k-mesh for the optics, 112 bands, k·p interpolation between the k-points): 78 s on 4 vCPUs (AMD EPYC).", "r²SCAN single point with independent-particle optics (12 atoms, 120 k-points, 1 k-point for the optics, 40 empty bands): 30 s on 4 vCPUs (AMD EPYC).", "Together these used 12 vCPU-minutes."]}}